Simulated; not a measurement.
{"film": "amorphous As₂Se₃", "guest": "Cr", "method": "Plane-wave PAW DFT in our DFT code, at Γ, in fixed periodic cells with one added atom of the guest. Many starts were proposed by a learned potential, and r²SCAN found every structure here, with a cutoff of 330 eV, coarse grids and a held total spin. Energies are single points at those structures, with a free spin and the program's search for lower electronic states, in r²SCAN, r²SCAN+rVV10 and PBEsol at 570 eV, and in HSE06 and DD-PBE0 at 510 eV. (The cutoffs are smooth, and the program's warnings quote their upper ends, 10% higher.) Another method may prefer another site, spin or path than r²SCAN's. DD-PBE0 is PBE0 with 1/ε∞ of exact exchange, here 0.13. A full shell with a wide gap was tested for a magnetic state only in r²SCAN. There is no spin–orbit coupling, and no thermal or zero-point term. A cell's highest filled and lowest empty Kohn–Sham levels are given where they lie at the guest, shifted for its images, which can put them outside the gap.", "cells": "The film is modelled by 6 periodic cells, with no surface, which were chosen from 10 for a low energy and a wide gap. First a learned NEP potential quenched them from the melt at a median rate of about 0.5 K/ps under 0.3 GPa, and the learned PET-MAD-S 1.6 annealed those. r²SCAN, in an earlier build of our DFT code, then aged each by keeping whichever of over 100 local disturbances lowered it, and r²SCAN+rVV10 relaxed it to zero stress. This record uses 2 of them.", "check_against_measurements": "We found no measured energy of solution or charge level to check these against. The charges missed their comparison: cells with Cu, Ag or Au are stablest at −1 at mid-gap, while tracers of all three drift as about +1 in the real glass. In HSE06, +1 lies under 0.1 eV higher (4% of the gap or less). The guest's Bader charge is nearly the same at both, so the glass holds the two further electrons. Ten ions' bonds in silica, two silicate glasses and As₂Se₃ were a mean of 3.7% from those in X-ray absorption, and mostly too long, which missed our mark of 3%. The measured ions have compensating charges nearby, which these lack, and six are in a glass of another composition.", "known_errors": "Cells scatter by a median 0.14 eV, and in 10 trials another seed's first search moved the stablest energy by a mean of 0.15 eV (each about 6% of a typical one), and at worst by 0.65 eV. In cells four times as large, 9 energies at charge +1 moved by a mean of 0.02 eV (about 1%), 16 at +2 by 0.10 eV (2%), and 10 at higher charges by 0.25 eV (5%), and at worst by 0.53 eV. About a tenth of charged sites have a potential that is centred away from the guest, and can be further off. VASP's r²SCAN, at the same structures, differed from 21 energies of solution by a mean of 0.04 eV (1.5%). A search twice as hard found a site over 0.1 eV lower for 16 of 81 charges, and ended that much higher for 3. Real films have rarer and deeper sites, and other defects, than a few small cells do, and their density may differ.", "film_alone": {"atoms_in_a_cell": {"As": 42, "Se": 63}, "density_g_per_cm3": 4.47, "r²SCAN_permittivity_at_Γ_as_a_median_of_three_cells": {"static": 10.57, "optical": 7.47}, "gap_at_Γ_eV": {"r²SCAN": 1.52, "r²SCAN+rVV10": 1.5, "PBEsol": 1.23, "HSE06": 2.0, "DD-PBE0": 2.0}, "flaws_summed_over_these_cells": {"As with 4 bonds": 1, "Se with 3 bonds": 2, "Se with 1 bonds": 1}}, "definitions": "An energy of solution is that of moving one atom from its own crystal (antiferromagnetic bcc Cr, relaxed in each semilocal method on a dense mesh), or from the vacuum, to the lowest site found in a cell. Any electrons go to or from the middle of that method's gap. A real contact sets another Fermi level, and each eV higher adds the charge × 1 eV, so a negative energy needn't mean that the metal dissolves. A charge is the whole cell's, and needn't be the guest's oxidation state. Its images are corrected by Kumagai and Oba's scheme. Charges from 0 to +4 were tried. A learned potential relaxed over 100 starts in a cell, in its voids and its bonds, and at each charge r²SCAN relaxed the lowest few and some others. The guest replaces no atom, so a slow reaction with the film could end lower. A charge has values only if r²SCAN leaves no loose electron, hole or spin in the film in at least half of the cells, though the film's own bonds may take up or give a pair of electrons. A level under 0 or over the gap lies in a band. Two of the film's atoms count as bonded up to 0.33 Å over their covalent radii's sum, unless both are Si, Ge, B or P and they share two or more N, O or C neighbours. A bond is listed as broken or made only if their distance also changes by over 0.5 Å, and a metal's contacts with metals, Si or Ge aren't listed.", "stablest_charge_at_mid-gap": {"r²SCAN": "0", "r²SCAN+rVV10": "0", "PBEsol": "0", "HSE06": "0", "DD-PBE0": "0"}, "its_mean_energy_of_solution_eV": {"from_its_crystal": {"r²SCAN": -1.02, "r²SCAN+rVV10": -1.06, "PBEsol": -0.26}, "from_the_free_atom": {"r²SCAN": -4.51, "r²SCAN+rVV10": -4.81, "PBEsol": -5.01, "HSE06": -3.81, "DD-PBE0": -4.07}}, "references'_moments_μB": {"the_free_atom": 6.0, "an_atom_of_its_crystal": {"r²SCAN": 2.4, "r²SCAN+rVV10": 2.4, "PBEsol": 0.0}}, "mean_charge_levels_over_the_valence_edge_eV": {"r²SCAN": {"+3/+1": -0.07, "+1/0": 0.57}, "r²SCAN+rVV10": {"+3/+1": -0.07, "+1/0": 0.56}, "PBEsol": {"+3/+2": -0.12, "+2/+1": -0.05, "+1/0": 0.55}, "HSE06": {"+3/+2": 0.17, "+2/+1": 0.23, "+1/0": 0.87}, "DD-PBE0": {"+3/+2": 0.2, "+2/+1": 0.23, "+1/0": 0.87}}, "methods_agree_on": {"the_stablest_charge": true, "the_sign_from_its_crystal": true, "the_sign_from_the_free_atom": true}, "by_charge": {"0": {"mean_from_its_crystal_eV": {"r²SCAN": -1.02, "r²SCAN+rVV10": -1.06, "PBEsol": -0.26}, "mean_from_the_free_atom_eV": {"r²SCAN": -4.51, "r²SCAN+rVV10": -4.81, "PBEsol": -5.01, "HSE06": -3.81, "DD-PBE0": -4.07}, "r²SCAN_lowest_sites": {"cell 1": {"from_its_crystal_eV": -1.03, "film's_bonds_changed": {"broken": {"As–Se": 5}, "made": {"As–As": 1, "As–Se": 1}}, "neighbours_Å": "Se 2.47, Se 2.49, Se 2.53, Se 2.59, As 2.65, As 2.68", "guest's_Bader_charge_e": 1.16, "cell's_moment_μB": 4.0, "guest's_Hirshfeld_moment_μB": 3.13, "atoms_within_3.6_Å_of_the_guest_xyz": "Se -2.03 0.28 -1.39; Se -0.97 -1.16 1.98; Se 1.44 1.02 -1.81; Se 0.63 -2.32 -0.96; As 2.08 -0.02 1.64; As -1.01 2.39 0.68; As 1.69 -1.10 -2.82"}, "cell 2": {"from_its_crystal_eV": -1.02, "film's_bonds_changed": {"broken": {"As–Se": 3, "Se–Se": 1}, "made": {"As–Se": 4}}, "neighbours_Å": "Se 2.49, Se 2.52, Se 2.55, Se 2.56, Se 2.57, Se 2.59, As 2.91", "guest's_Bader_charge_e": 1.23, "cell's_moment_μB": 2.0, "guest's_Hirshfeld_moment_μB": 2.91, "atoms_within_3.6_Å_of_the_guest_xyz": "Se -1.26 -1.82 1.14; Se -2.14 1.11 -0.72; Se -0.49 1.39 2.08; Se 2.33 -1.06 -0.12; Se -0.13 -1.31 -2.21; Se 1.13 2.10 -1.02; As 1.93 0.07 -2.18; As -2.43 -0.44 -2.47"}}}, "+1": {"mean_from_its_crystal_eV": {"r²SCAN": -0.83, "r²SCAN+rVV10": -0.87, "PBEsol": -0.2}, "mean_from_the_free_atom_eV": {"r²SCAN": -4.31, "r²SCAN+rVV10": -4.62, "PBEsol": -4.94, "HSE06": -3.67, "DD-PBE0": -3.94}, "r²SCAN_lowest_sites": {"cell 1": {"from_its_crystal_eV": -0.61, "charge_correction_in_that_eV": 0.14, "film's_bonds_changed": {"broken": {"As–Se": 4}, "made": {"As–As": 1, "As–Se": 1}}, "neighbours_Å": "Se 2.49, Se 2.50, Se 2.51, Se 2.51, As 2.57, As 2.81", "guest's_Bader_charge_e": 1.18, "cell's_moment_μB": 3.0, "guest's_Hirshfeld_moment_μB": 2.99, "lowest_empty_level": {"over_the_film's_valence_edge_eV": 0.37, "share_on_the_guest": 0.3}, "atoms_within_3.6_Å_of_the_guest_xyz": "Se -1.02 -1.16 1.95; Se 0.52 -2.23 -1.00; Se 1.30 1.10 -1.84; Se -2.14 0.58 -1.16; As 2.00 0.06 1.62; As -1.41 2.38 0.48; As 1.58 -1.00 -2.88"}, "cell 2": {"from_its_crystal_eV": -1.04, "charge_correction_in_that_eV": 0.16, "film's_bonds_changed": {"broken": {"As–Se": 2, "Se–Se": 1}, "made": {"As–Se": 2}}, "neighbours_Å": "Se 2.49, Se 2.50, Se 2.54, Se 2.56, Se 2.56, Se 2.64, As 2.94", "guest's_Bader_charge_e": 1.23, "cell's_moment_μB": 3.0, "guest's_Hirshfeld_moment_μB": 2.91, "atoms_within_3.6_Å_of_the_guest_xyz": "Se -1.30 -1.82 1.09; Se -2.08 1.18 -0.75; Se -0.46 1.36 2.09; Se 2.32 -1.08 -0.06; Se -0.03 -1.26 -2.23; Se 1.20 2.14 -0.95; As 1.99 0.14 -2.15; As -2.35 -0.40 -2.47"}}}, "+2": {"mean_from_its_crystal_eV": {"r²SCAN": 0.04, "r²SCAN+rVV10": -0.01, "PBEsol": 0.47}, "mean_from_the_free_atom_eV": {"r²SCAN": -3.44, "r²SCAN+rVV10": -3.76, "PBEsol": -4.28, "HSE06": -2.9, "DD-PBE0": -3.18}, "r²SCAN_lowest_sites": {"cell 1": {"from_its_crystal_eV": 0.18, "charge_correction_in_that_eV": 0.46, "film's_bonds_changed": "none", "neighbours_Å": "Se 2.53, Se 2.53, Se 2.63, Se 2.64, Se 2.90, Se 3.15", "guest's_Bader_charge_e": 1.1, "cell's_moment_μB": 4.0, "guest's_Hirshfeld_moment_μB": 3.71, "highest_filled_level": {"over_the_film's_valence_edge_eV": -0.28, "share_on_the_guest": 0.43}, "lowest_empty_level": {"over_the_film's_valence_edge_eV": 0.94, "share_on_the_guest": 0.34}, "atoms_within_3.6_Å_of_the_guest_xyz": "Se -1.41 0.77 -1.95; Se -1.18 -2.16 -0.58; Se 0.63 2.55 0.13; Se 0.84 -1.35 2.11; Se 2.80 0.13 -0.74; Se -2.46 0.08 1.96; As 1.85 1.98 -1.93; As -1.56 2.97 -1.03"}, "cell 2": {"from_its_crystal_eV": -0.09, "charge_correction_in_that_eV": 0.46, "film's_bonds_changed": {"broken": {"As–Se": 2, "Se–Se": 1}, "made": {"As–Se": 2}}, "neighbours_Å": "Se 2.49, Se 2.50, Se 2.54, Se 2.55, Se 2.56, Se 2.63, As 2.93", "guest's_Bader_charge_e": 1.23, "cell's_moment_μB": 2.0, "guest's_Hirshfeld_moment_μB": 2.91, "atoms_within_3.6_Å_of_the_guest_xyz": "Se -1.31 -1.82 1.09; Se -2.05 1.18 -0.81; Se -0.47 1.35 2.10; Se 2.31 -1.08 -0.04; Se -0.01 -1.29 -2.21; Se 1.20 2.14 -0.96; As 2.01 0.13 -2.14; As -2.32 -0.43 -2.49"}}}, "+3": {"mean_from_its_crystal_eV": {"r²SCAN": 0.83, "r²SCAN+rVV10": 0.78, "PBEsol": 1.2}, "mean_from_the_free_atom_eV": {"r²SCAN": -2.66, "r²SCAN+rVV10": -2.97, "PBEsol": -3.55, "HSE06": -2.07, "DD-PBE0": -2.38}, "r²SCAN_lowest_sites": {"cell 1": {"from_its_crystal_eV": 0.93, "charge_correction_in_that_eV": 0.93, "film's_bonds_changed": {"broken": {"As–Se": 1}, "made": {"As–Se": 1}}, "neighbours_Å": "Se 2.42, Se 2.46, Se 2.47, Se 2.47, Se 2.58", "guest's_Bader_charge_e": 1.22, "cell's_moment_μB": 3.0, "guest's_Hirshfeld_moment_μB": 2.95, "lowest_empty_level": {"over_the_film's_valence_edge_eV": -0.03, "share_on_the_guest": 0.51}, "atoms_within_3.6_Å_of_the_guest_xyz": "Se -0.88 -1.77 -1.41; Se 1.79 -1.01 1.34; Se -0.40 1.67 1.78; Se 0.97 1.69 -1.53; Se -2.49 -0.24 -0.62"}, "cell 2": {"from_its_crystal_eV": 0.74, "charge_correction_in_that_eV": 1.06, "film's_bonds_changed": {"broken": {"As–Se": 1}, "made": {"As–Se": 1}}, "neighbours_Å": "Se 2.50, Se 2.53, Se 2.54, Se 2.57, Se 2.58, As 2.60", "guest's_Bader_charge_e": 1.21, "cell's_moment_μB": 3.0, "guest's_Hirshfeld_moment_μB": 2.98, "lowest_empty_level": {"over_the_film's_valence_edge_eV": 0.2, "share_on_the_guest": 0.36}, "atoms_within_3.6_Å_of_the_guest_xyz": "Se 1.10 -2.23 0.29; Se -1.88 -1.35 -1.02; Se -0.87 0.15 2.39; Se -0.58 2.49 -0.21; Se 1.30 -0.12 -2.22; As 2.15 1.25 0.76; As -1.11 -3.01 0.69; As -0.31 -1.91 -2.82"}}}}, "charges_with_no_value": {"+4": "In r²SCAN a hole lies in the film, or in a new bond between its anions, in most or all of the cells."}, "doubts": ["Some of these results are doubtful; see the notes after them."], "notes_on_the_results": {"doubts": ["No lower charge than the stablest was tried.", "At charge 0 in cell 1, the guest binds to or undoes a flaw of the cell's own (Se with 3 bonds), which may hold some of the charge, and may be rarer in a real film.", "At charge 0 in cell 2, in r²SCAN, r²SCAN+rVV10, PBEsol, HSE06 and DD-PBE0, much of the spin lies in the film, away from the guest.", "At charge 0 in cell 2, the guest binds to or undoes a flaw of the cell's own (Se with 1 bonds, Se with 3 bonds), which may hold some of the charge, and may be rarer in a real film.", "At charge +1 in cell 1, the guest binds to or undoes a flaw of the cell's own (As with 4 bonds, Se with 3 bonds), which may hold some of the charge, and may be rarer in a real film.", "At charge +1 in cell 2, the guest binds to or undoes a flaw of the cell's own (Se with 1 bonds), which may hold some of the charge, and may be rarer in a real film.", "At charge +2 in cell 1, the guest binds to or undoes a flaw of the cell's own (As with 4 bonds), which may hold some of the charge, and may be rarer in a real film.", "At charge +2 in cell 2, in r²SCAN, r²SCAN+rVV10, PBEsol, HSE06 and DD-PBE0, a hole lies in the film, or in a new bond between its anions.", "At charge +2 in cell 2, the program questions the state or energy in HSE06 and DD-PBE0 (gap_may_close).", "At charge +2 in cell 2, the guest binds to or undoes a flaw of the cell's own (Se with 1 bonds), which may hold some of the charge, and may be rarer in a real film.", "At charge +2, the cells' sites rank quite differently in HSE06 than in r²SCAN, so the mean there is probably too high, and its levels unsure.", "At charge +3 in cell 1, the guest binds to or undoes a flaw of the cell's own (As with 4 bonds), which may hold some of the charge, and may be rarer in a real film.", "At charge +3 in cell 2, the guest binds to or undoes a flaw of the cell's own (Se with 1 bonds, Se with 3 bonds), which may hold some of the charge, and may be rarer in a real film."]}, "run_times": ["the guest's starting places, by geometry alone, 2 runs: 9 to 10 s each on 4 vCPUs (AMD EPYC 9755).", "relaxations with a learned potential, and not DFT, 20 runs (106 atoms): 2 to 14 s each on one shared H100.", "relaxations at each charge, in r²SCAN at the searches' cutoff, in our DFT code, 2 runs (106 atoms): 320 to 323 s each on one H100.", "single points in r²SCAN, then r²SCAN+rVV10, then PBEsol, with the search for lower states, in our DFT code, 10 runs (105 to 106 atoms): 141 to 1,283 s each on 8 vCPUs (AMD EPYC, AMD EPYC 9755).", "single points in HSE06, then DD-PBE0, with the search for lower states, in our DFT code, 2 runs (105 atoms): 23 to 62 s each on one H200.", "relaxations at each charge, in r²SCAN at the searches' cutoff, in our DFT code, 2 runs (106 atoms): 4,745 to 5,441 s each on 4 vCPUs (AMD EPYC 9755).", "single points in HSE06, then DD-PBE0, with the search for lower states, in our DFT code, 8 runs (106 atoms): 51 to 80 s each on one H100.", "relaxations of the film with the guest taken out, in r²SCAN at the searches' cutoff, in our DFT code, 2 runs (105 atoms): 695 to 1,749 s each on 4 vCPUs (AMD EPYC 9755).", "single points in r²SCAN, with the search for lower states, in our DFT code, 2 runs (105 atoms): 675 to 1,069 s each on 8 vCPUs (AMD EPYC 9755).", "the free atom in r²SCAN, in our DFT code (1 atoms): 26 s on 8 vCPUs (AMD EPYC).", "the free atom in r²SCAN+rVV10, in our DFT code (1 atoms): 35 s on 8 vCPUs (AMD EPYC).", "the free atom in PBEsol, in our DFT code (1 atoms): 19 s on 8 vCPUs (AMD EPYC).", "the free atom in HSE06, in our DFT code (1 atoms): 29 s on 8 vCPUs (AMD EPYC).", "the free atom in DD-PBE0, in our DFT code (1 atoms): 44 s on 8 vCPUs (AMD EPYC 9755).", "the guest's own crystal, relaxed in r²SCAN, in our DFT code (2 atoms): 11 s on 8 vCPUs (AMD EPYC).", "the guest's own crystal, relaxed in r²SCAN+rVV10, in our DFT code (2 atoms): 11 s on 8 vCPUs (AMD EPYC).", "the guest's own crystal, relaxed in PBEsol, in our DFT code (2 atoms): 16 s on 8 vCPUs (AMD EPYC)."]}